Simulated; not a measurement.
{"formula": "CaLa2In2", "space_group": "P4/mbm", "property": "magnetic moments under pressure", "method": {"name": "r²SCAN, from cells of slightly less and more volume with the shape and atoms relaxed, at 0 K", "program": "dft", "known_error": "In our tests of r²SCAN on three strongly magnetic metals, the net moment's fall with pressure was within 12% of the measured one in two of them, but three times too small in YFe₂, and in 29 crystals whose d ln m/d ln V was 1 or more, another meta-GGA found no magnetic order in half, and typically differed by a factor of two in the rest."}, "notes": ["The remaining notes are on the crystal's structure and ground state.", "r²SCAN can give a metal moments that are too large, or that the real one lacks, and can choose the wrong order."], "values": {"log_moment_slope_with_log_volume": -0.66, "hydrostatic_bulk_modulus_GPa": 43.4}, "structure": {"cell": {"a": 8.631, "c": 4.538}, "sites": [["Ca", "2a", 0, 0, 0], ["La", "4h", 0.1727, 0.6727, 0.5], ["In", "4g", 0.3768, 0.8768, 0]], "relaxed_in": "r²SCAN", "starting_structure": "a calculated one from the Alexandria database"}, "ground_state": {"method": "r²SCAN", "program": "dft", "energy_above_hull_meV_per_atom": 49, "magnetic_order": "ferromagnetic", "kind_of_order_is_decided_in_this_method": false}, "notes_on_the_results": {"notes": ["With 2% less and more volume (steps of 0.02 in ln V), and the shape and atoms relaxed, in the same magnetic order, the pressure changes by +0.90 and −0.83 GPa, which is a bulk modulus of 43.4 GPa. Each 1% of volume changes a by 0.28% and c by 0.44%.", "The integral of the spin density's size, which is 0.22 μB per atom, changes by +1.32% when squeezed and by −1.34% when stretched, so d ln m/d ln V is −0.66. The net moment changes by +0.015 and −0.015 μB per formula unit."]}, "run_times": {"this_property": ["r²SCAN relaxation in a fixed cell, 7 runs (10 atoms, 252 k-points, spin-polarised): from 20 s (1 step) to 27 s (2 steps) on 16 vCPUs (AMD EPYC), summing to 2.8 min."]}}